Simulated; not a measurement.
{"formula": "CdRuO4", "space_group": "P2/c", "property": "Bader charges", "method": {"name": "r²SCAN, with Bader's analysis of the density", "program": "our DFT code", "known_error": "In our tests on over 100 crystals, our DFT code's and VASP's mean charges of an element differed by 0.01 e in the median, and by about 0.3 e at most, in perchlorates, where our DFT code's match a calculation with all the electrons."}, "notes": ["Sites are numbered by element in the order of the structure's list, and are given only where an element's atoms differ by 0.05 e or more.", "A Bader charge is not an oxidation state: in a salt it's usually smaller, and in an alloy it also counts how the atoms share the space.", "Our own script averages the atoms' charges, and gives any maximum of the density on a bond between two like atoms of a non-metal or metalloid to those atoms.", "The remaining notes are on the crystal's structure and ground state.", "r²SCAN can choose the wrong magnetic order, or give one to a crystal that really has none."], "caution": "The crystal's structure or ground state is in some doubt; see the notes after the results.", "values": {"mean_charges_e": {"Cd": 1.42, "Ru": 2.25, "O": -0.92}, "charges_of_unlike_sites_e": {"O1": -0.86, "O2": -0.97}, "mean_basin_volumes_Å3": {"Cd": 13.9, "Ru": 9.6, "O": 12.6}}, "structure": {"cell": {"a": 4.997, "b": 5.704, "c": 5.188, "beta": 93.36}, "sites": [["Cd", "2e", 0, 0.1888, 0.25], ["Ru", "2f", 0.5, 0.6584, 0.25], ["O", "4g", 0.2472, 0.1446, 0.6239], ["O", "4g", 0.3064, 0.3928, 0.061]], "relaxed_in": "r²SCAN", "starting_structure": "a calculated one from the Open Quantum Materials Database"}, "ground_state": {"method": "r²SCAN", "program": "our DFT code", "energy_above_hull_meV_per_atom": 77, "magnetic_order": "antiferromagnetic"}, "notes_on_the_results": {"notes": ["The remaining notes are on the crystal's structure and ground state.", "In its magnetic order, a distortion strains the crystal by up to 0.4% and shifts atoms by up to 0.03 Å, which is averaged out in the structure that is given.", "Without a U, the gap in r²SCAN of a compound with moments on an open d shell can be several times too narrow.", "The ground state leaves out spin–orbit coupling, which is strong on Ru, and can change or remove the moments, and with them the order and any gap."]}, "run_times": {"this_property": ["Our DFT code, r²SCAN single point with Bader charges (24 atoms, 128 k-points, spin-polarised): 58 s on 16 vCPUs (Intel Xeon)."]}}